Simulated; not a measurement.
{"formula": "Ba4CoTa10O30", "space_group": "Imm2", "property": "electric field gradients and quadrupole couplings", "method": {"name": "r²SCAN+U (U = 2.3 eV on Co)", "program": "dft", "known_error": "In our tests on 74 crystals, none a known magnet or with a U, 83 quadrupole couplings lay typically 10% from the measured ones, but small ones can be far off, and in four salts with nearly degenerate d orbitals Fe's Mössbauer splittings were mostly 1.6 to 3 times too large."}, "notes": ["The gradients are for atoms at rest. Vzz is the tensor's principal value of largest size. A coupling is the size of eQVzz/h, for the isotope's tabulated quadrupole moment Q (Stone, IAEA, INDC(NDS)-0833, 2021). A site's number counts its element's sites in the structure's order.", "Spin–orbit coupling is left out, which can move the gradients at and beside Ta. In our tests it moved some heavy elements' by next to nothing, and Bi's in Bi₂Se₃ by over half.", "The gradients are those of the magnetic state, whose order, uneven filling of the orbitals or slight distortion can give a site a gradient or an asymmetry that the structure's symmetry forbids. Where it makes a site's atoms differ, the largest is given. An NQR line leaves out the hyperfine field of that order, which would split it.", "The remaining notes are on the crystal's structure and ground state.", "In our tests on oxides, the gap in r²SCAN with a U missed measured ones by 0.5 eV on average, and was about as often too wide as too narrow.", "r²SCAN+U can choose the wrong magnetic order, or give one to a crystal that really has none."], "caution": "Some of these results are doubtful; see the notes after them.", "values": {"sites": {"Ba1": {"Vzz_1e21_V_per_m2": -15.2, "asymmetry": 0.45, "isotope": "137Ba", "quadrupole_coupling_size_MHz": 86.7, "highest_NQR_line_MHz": 44.8}, "Ba2": {"Vzz_1e21_V_per_m2": -9.48, "asymmetry": 0.11, "isotope": "137Ba", "quadrupole_coupling_size_MHz": 54.1, "highest_NQR_line_MHz": 27.1}, "Ba3": {"Vzz_1e21_V_per_m2": -9.03, "asymmetry": 0.7, "isotope": "137Ba", "quadrupole_coupling_size_MHz": 51.6, "highest_NQR_line_MHz": 27.8}, "Ba4": {"Vzz_1e21_V_per_m2": -16.3, "asymmetry": 0.5, "isotope": "137Ba", "quadrupole_coupling_size_MHz": 92.9, "highest_NQR_line_MHz": 48.3}, "Co": {"Vzz_1e21_V_per_m2": -3.53, "asymmetry": 0.14, "Vzz_axis": "along b", "isotope": "59Co", "quadrupole_coupling_size_MHz": 35.8, "highest_NQR_line_MHz": 7.66}, "Ta1": {"Vzz_1e21_V_per_m2": 7.58, "asymmetry": 0.6, "isotope": "181Ta", "quadrupole_coupling_size_MHz": 581, "highest_NQR_line_MHz": 120}, "Ta2": {"Vzz_1e21_V_per_m2": 7.53, "asymmetry": 0.95, "isotope": "181Ta", "quadrupole_coupling_size_MHz": 577, "highest_NQR_line_MHz": 112}, "Ta3": {"Vzz_1e21_V_per_m2": 10.8, "asymmetry": 0.71, "isotope": "181Ta", "quadrupole_coupling_size_MHz": 824, "highest_NQR_line_MHz": 167}, "O1": {"Vzz_1e21_V_per_m2": -1.45, "asymmetry": 0.9, "isotope": "17O", "quadrupole_coupling_size_MHz": 0.9, "highest_NQR_line_MHz": 0.242}, "O2": {"Vzz_1e21_V_per_m2": 1.84, "asymmetry": 0.7, "isotope": "17O", "quadrupole_coupling_size_MHz": 1.14, "highest_NQR_line_MHz": 0.316}, "O3": {"Vzz_1e21_V_per_m2": -3.04, "asymmetry": 0.7, "isotope": "17O", "quadrupole_coupling_size_MHz": 1.88, "highest_NQR_line_MHz": 0.523}, "O4": {"Vzz_1e21_V_per_m2": -2.76, "asymmetry": 0.36, "isotope": "17O", "quadrupole_coupling_size_MHz": 1.71, "highest_NQR_line_MHz": 0.5}, "O5": {"Vzz_1e21_V_per_m2": -2.59, "asymmetry": 0.5, "isotope": "17O", "quadrupole_coupling_size_MHz": 1.6, "highest_NQR_line_MHz": 0.461}, "O6": {"Vzz_1e21_V_per_m2": -2.36, "asymmetry": 0.98, "isotope": "17O", "quadrupole_coupling_size_MHz": 1.46, "highest_NQR_line_MHz": 0.387}, "O7": {"Vzz_1e21_V_per_m2": -1.63, "asymmetry": 0.7, "isotope": "17O", "quadrupole_coupling_size_MHz": 1.01, "highest_NQR_line_MHz": 0.28}, "O8": {"Vzz_1e21_V_per_m2": 2.11, "asymmetry": 0.56, "isotope": "17O", "quadrupole_coupling_size_MHz": 1.31, "highest_NQR_line_MHz": 0.372}, "O9": {"Vzz_1e21_V_per_m2": -3.03, "asymmetry": 0.22, "isotope": "17O", "quadrupole_coupling_size_MHz": 1.88, "highest_NQR_line_MHz": 0.558}, "O10": {"Vzz_1e21_V_per_m2": 2.17, "asymmetry": 0.54, "isotope": "17O", "quadrupole_coupling_size_MHz": 1.34, "highest_NQR_line_MHz": 0.383}, "O11": {"Vzz_1e21_V_per_m2": 1.26, "asymmetry": 0.32, "isotope": "17O", "quadrupole_coupling_size_MHz": 0.778, "highest_NQR_line_MHz": 0.229}, "O12": {"Vzz_1e21_V_per_m2": 1.45, "asymmetry": 0.41, "isotope": "17O", "quadrupole_coupling_size_MHz": 0.898, "highest_NQR_line_MHz": 0.261}}}, "structure": {"cell": {"a": 7.794, "b": 10.21, "c": 15.19}, "sites": [["Ba", "2a", 0, 0, 0], ["Ba", "2a", 0, 0, 0.4096], ["Ba", "2b", 0, 0.5, 0.49], ["Ba", "2b", 0, 0.5, 0.8959], ["Co", "2a", 0, 0, 0.6787], ["Ta", "4c", 0.2508, 0, 0.2005], ["Ta", "8e", 0.2489, 0.314, 0.072], ["Ta", "8e", 0.2496, 0.1838, 0.824], ["O", "2a", 0, 0, 0.1825], ["O", "2b", 0, 0.5, 0.7197], ["O", "4c", 0.2351, 0, 0.8721], ["O", "4c", 0.2848, 0, 0.5343], ["O", "4d", 0, 0.1392, 0.5711], ["O", "4d", 0, 0.1983, 0.8473], ["O", "4d", 0, 0.2957, 0.0789], ["O", "4d", 0, 0.3352, 0.3296], ["O", "8e", 0.213, 0.1343, 0.7035], ["O", "8e", 0.2316, 0.2469, 0.4541], ["O", "8e", 0.2212, 0.3691, 0.6077], ["O", "8e", 0.2299, 0.1302, 0.2965]], "relaxed_in": "r²SCAN+U (U = 2.3 eV on Co)", "starting_structure": "a calculated one from the Materials Project"}, "ground_state": {"method": "r²SCAN+U", "program": "dft", "energy_above_hull_meV_per_atom": 12, "magnetic_order": "ferromagnetic", "kind_of_order_is_decided_in_this_method": false}, "notes_on_the_results": {"notes": ["By Löwdin's projections, Co's d orbitals hold 7.23 electrons, and dxy + dx²−y² − (dxz + dyz)/2 − dz² is −0.03, with z along the axis of Vzz. These counts move charge from anions to cations, so they compare only between sites with like neighbours, and to about 0.03 electron. A positive imbalance makes Vzz more positive, but uneven p orbitals, which aren't counted, often outweigh it.", "Where the asymmetry is near 1, Vzz's sign and axis say little.", "The remaining notes are on the crystal's structure and ground state.", "The magnetic order is undecided, since the lowest states are too close to rank with confidence. The spins lie 7.8 Å or more apart and hardly couple, so they would be paramagnetic at all but the lowest temperatures.", "The gap depends on the order: in r²SCAN+U and on the same k-points, another state, with opposed spins and no net moment, has a gap that is 0.07 eV wider.", "The electrons with a U may settle in several states, and this is the lowest that a search found in this cell."]}, "run_times": {"this_property": ["r²SCAN+U single point with electric field gradients (45 atoms, 96 k-points, spin-polarised): 82 s on 16 vCPUs (AMD EPYC).", "r²SCAN+U single point (45 atoms, 96 k-points, spin-polarised): 2.5 min on 16 vCPUs (AMD EPYC).", "Together these used 62 vCPU-minutes."]}}